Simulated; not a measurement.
{"material": "amorphous TiO₂ on 3C-SiC", "family": "amorphous insulators on silicon, germanium and other cubic channels", "design": {"channel": "3C-SiC", "host": "Ti", "guest": null, "share": 0.4, "nitrogen": 0}, "what": "one periodic stack of amorphous TiO₂ and 3C-SiC(001), with two interfaces", "formula": "Ti28C60O76Si70", "method": "A stack is periodic, with two abrupt interfaces on 3C-SiC(001), and has no native oxide, interlayer, hydrogen or fixed charge. Both of the channel's faces end in Si. The insulator has just enough extra anions to take the electrons of the faces' cut bonds. The insulator was melted and quenched between the faces by the learned potential PET-MAD, with every mass set to 25 u, under restraints that keep the channel whole, its back bonds free of anions, the anions apart and the film unpolarised. Then r²SCAN relaxed it for up to about eight steps at one k-point, with the channel's inner planes held, and lined up the two sides by the potentials at their atoms. The insulator's edges are medians over 6 cells of the glass alone, which PET-MAD quenched and r²SCAN relaxed. They are from PBE0 with 1/ε∞ of exact exchange, in one snapshot of PET-MAD's zero-point and 300 K vibrations. The channel's edges are HSE06's at r²SCAN's lattice, with the valence edge raised as spin–orbit coupling raises r²SCAN's. The code is our DFT code, but for the channel's lattice and spin–orbit shift and the glass's ε∞, which are VASP's.", "check_against_measurements": {"summary": "This method failed its check, against internal photoemission from one group on 12 channels and photoemission from seven groups on silicon. Between channels, a change in the insulator's conduction edge over the channel's valence edge was 0.68 eV off (root mean square), where 0.5 was allowed and predicting no change gives 0.70. A change of insulator was 0.69 eV off for electrons, against 0.64, and 0.87 for holes, against 0.92. Without silica, both were about twice as far off as predicting no change. Against internal photoemission, the conduction edges of insulators other than silica lay 0.5 eV too low on silicon, on average, and 0.5 eV too high on germanium. Barriers for holes were 0.7 eV too high on average, and Al₂O₃'s and HfO₂'s on silicon 0.9 to 2.3 eV too high. Nine of the alloy channels weren't compared, SiGe among them. The channel's gap, which the barrier for electrons subtracts, is unchecked, as are the density, the permittivity and the bonds.", "properties": {}}, "caveats": ["The potential feels no long-range field, and it sets where the ions near the interface end up, and so the interface's dipole. Melting eight pairs again in r²SCAN moved their mean barriers by up to 0.7 eV, and the standard errors leave that out.", "A stack has a gap if r²SCAN gives it over 0.3 eV at its one k-point. The others are averaged in, and the mean is unsound if they are the majority.", "By our own rule, a cell is partly crystallised if its cations' strongest Bragg peak is over half a perfect crystal's. Glassy ones have 0.15 to 0.4 of it, and some lie between.", "The hybrid's gaps of these glasses can miss those of real films by about 2 eV either way. Silica's is 9.9 eV against a measured 8.9 (Afanas'ev and Stesmans, 2000)."], "this_stack": {"electron_barrier_ev": 0.642, "hole_barrier_ev": 1.798, "r2scan_gap_at_one_k_point_ev": 1.863}, "mean_of_all_stacks": {"electron_barrier_ev": 0.637, "hole_barrier_ev": 1.802, "percent_with_a_gap": 90.0}, "partly_crystallised": false, "strongest_bragg_peak_of_the_cations": 0.379, "mean_atom_of_the_channel_faces": {"bonds_to_insulator_anions": 2.0, "bonds_to_insulator_cations": 0.0, "bonds_along_the_face": 0.0, "share_with_under_four_bonds": 0.0}, "largest_force_left_ev_angstrom": 0.516, "quench_ps": 13.8, "structure_from_learned_potential": {"lattice_angstrom": [[8.708, 4.354, 0.0], [-4.354, 8.708, 0.0], [0.0, 0.0, 29.669]], "sites_fractional": [["Si", 0.9983, 0.0008, 0.4393], ["Si", 0.2862, 0.096, 0.4377], ["Si", 0.2101, 0.406, 0.4362], ["Si", 0.4842, 0.497, 0.4361], ["Si", 0.4168, 0.8059, 0.438], ["Si", 0.7049, 0.9042, 0.4397], ["Si", 0.5674, 0.2016, 0.4438], ["Si", 0.9298, 0.3032, 0.4451], ["Si", 0.7639, 0.5979, 0.4495], ["Si", 0.1338, 0.7095, 0.4433], ["C", 0.2475, 0.2498, 0.4018], ["C", 0.3514, 0.9506, 0.4024], ["C", 0.4511, 0.6527, 0.4014], ["C", 0.5419, 0.3471, 0.4026], ["C", 0.6477, 0.0571, 0.4065], ["C", 0.7501, 0.7472, 0.4062], ["C", 0.8462, 0.4513, 0.4117], ["C", 0.951, 0.1538, 0.4045], ["C", 0.0541, 0.848, 0.4056], ["C", 0.1553, 0.5582, 0.4034], ["Si", 0.0983, 0.2005, 0.3661], ["Si", 0.2009, 0.899, 0.3666], ["Si", 0.3014, 0.603, 0.3655], ["Si", 0.3973, 0.2982, 0.3654], ["Si", 0.5012, 0.0024, 0.3669], ["Si", 0.6026, 0.6999, 0.3666], ["Si", 0.699, 0.3981, 0.3692], ["Si", 0.7985, 0.1041, 0.3683], ["Si", 0.9019, 0.7965, 0.3687], ["Si", 0.9985, 0.5043, 0.3696], ["C", 0.15, 0.05, 0.3302], ["C", 0.45, 0.15, 0.3302], ["C", 0.35, 0.45, 0.3302], ["C", 0.65, 0.55, 0.3302], ["C", 0.55, 0.85, 0.3302], ["C", 0.85, 0.95, 0.3302], ["C", 0.75, 0.25, 0.3302], ["C", 0.05, 0.35, 0.3302], ["C", 0.95, 0.65, 0.3302], ["C", 0.25, 0.75, 0.3302], ["Si", 0.0, 0.0, 0.2935], ["Si", 0.3, 0.1, 0.2935], ["Si", 0.2, 0.4, 0.2935], ["Si", 0.5, 0.5, 0.2935], ["Si", 0.4, 0.8, 0.2935], ["Si", 0.7, 0.9, 0.2935], ["Si", 0.6, 0.2, 0.2935], ["Si", 0.9, 0.3, 0.2935], ["Si", 0.8, 0.6, 0.2935], ["Si", 0.1, 0.7, 0.2935], ["C", 0.25, 0.25, 0.2568], ["C", 0.35, 0.95, 0.2568], ["C", 0.45, 0.65, 0.2568], ["C", 0.55, 0.35, 0.2568], ["C", 0.65, 0.05, 0.2568], ["C", 0.75, 0.75, 0.2568], ["C", 0.85, 0.45, 0.2568], ["C", 0.95, 0.15, 0.2568], ["C", 0.05, 0.85, 0.2568], ["C", 0.15, 0.55, 0.2568], ["Si", 0.1, 0.2, 0.2201], ["Si", 0.2, 0.9, 0.2201], ["Si", 0.3, 0.6, 0.2201], ["Si", 0.4, 0.3, 0.2201], ["Si", 0.5, 1.0, 0.2201], ["Si", 0.6, 0.7, 0.2201], ["Si", 0.7, 0.4, 0.2201], ["Si", 0.8, 0.1, 0.2201], ["Si", 0.9, 0.8, 0.2201], ["Si", 1.0, 0.5, 0.2201], ["C", 0.15, 0.05, 0.1834], ["C", 0.45, 0.15, 0.1834], ["C", 0.35, 0.45, 0.1834], ["C", 0.65, 0.55, 0.1834], ["C", 0.55, 0.85, 0.1834], ["C", 0.85, 0.95, 0.1834], ["C", 0.75, 0.25, 0.1834], ["C", 0.05, 0.35, 0.1834], ["C", 0.95, 0.65, 0.1834], ["C", 0.25, 0.75, 0.1834], ["Si", 0.0, 0.0, 0.1468], ["Si", 0.3, 0.1, 0.1468], ["Si", 0.2, 0.4, 0.1468], ["Si", 0.5, 0.5, 0.1468], ["Si", 0.4, 0.8, 0.1468], ["Si", 0.7, 0.9, 0.1468], ["Si", 0.6, 0.2, 0.1468], ["Si", 0.9, 0.3, 0.1468], ["Si", 0.8, 0.6, 0.1468], ["Si", 0.1, 0.7, 0.1468], ["C", 0.25, 0.25, 0.1101], ["C", 0.35, 0.95, 0.1101], ["C", 0.45, 0.65, 0.1101], ["C", 0.55, 0.35, 0.1101], ["C", 0.65, 0.05, 0.1101], ["C", 0.75, 0.75, 0.1101], ["C", 0.85, 0.45, 0.1101], ["C", 0.95, 0.15, 0.1101], ["C", 0.05, 0.85, 0.1101], ["C", 0.15, 0.55, 0.1101], ["Si", 0.0975, 0.2011, 0.0746], ["Si", 0.1957, 0.8994, 0.0708], ["Si", 0.3026, 0.6007, 0.0712], ["Si", 0.4018, 0.2988, 0.075], ["Si", 0.4989, 0.9979, 0.074], ["Si", 0.5952, 0.6988, 0.0718], ["Si", 0.6974, 0.4019, 0.0738], ["Si", 0.8009, 0.1007, 0.0744], ["Si", 0.9026, 0.8021, 0.0728], ["Si", 0.0001, 0.5014, 0.0752], ["C", 0.1412, 0.0546, 0.0357], ["C", 0.4498, 0.1488, 0.0393], ["C", 0.3555, 0.4442, 0.0375], ["C", 0.6435, 0.5491, 0.0338], ["C", 0.5443, 0.8494, 0.0347], ["C", 0.8518, 0.9539, 0.0355], ["C", 0.7498, 0.2513, 0.0394], ["C", 0.0494, 0.3528, 0.0397], ["C", 0.9506, 0.6482, 0.038], ["C", 0.2473, 0.7504, 0.0296], ["Si", 0.9865, 0.0351, 0.9963], ["Si", 0.2954, 0.1127, 0.0041], ["Si", 0.2037, 0.3896, 0.0046], ["Si", 0.5015, 0.4668, 0.996], ["Si", 0.3928, 0.8302, 0.9928], ["Si", 0.6985, 0.9005, 0.0022], ["Si", 0.6047, 0.1868, 0.0043], ["Si", 0.8947, 0.318, 0.0046], ["Si", 0.8004, 0.6026, 0.0024], ["Si", 0.0969, 0.6661, 0.9965], ["O", 0.1436, 0.0496, 0.4653], ["Ti", 0.6738, 0.9989, 0.7468], ["Ti", 0.3494, 0.0826, 0.7666], ["O", 0.6609, 0.8793, 0.7029], ["Ti", 0.6028, 0.2562, 0.8252], ["O", 0.5611, 0.8513, 0.4669], ["O", 0.04, 0.8228, 0.6825], ["O", 0.6155, 0.8645, 0.5985], ["O", 0.8217, 0.83, 0.553], ["O", 0.7355, 0.8955, 0.8063], ["O", 0.8478, 0.4585, 0.9768], ["O", 0.5122, 0.7561, 0.854], ["O", 0.347, 0.4515, 0.4647], ["O", 0.5049, 0.9814, 0.7786], ["O", 0.7353, 0.8929, 0.8989], ["Ti", 0.4994, 0.2218, 0.6603], ["O", 0.9956, 0.5853, 0.7832], ["Ti", 0.6183, 0.2665, 0.5502], ["O", 0.89, 0.2395, 0.494], ["O", 0.8467, 0.9935, 0.6445], ["O", 0.4409, 0.5288, 0.9505], ["Ti", 0.8407, 0.8277, 0.6805], ["O", 0.0543, 0.6714, 0.4889], ["Ti", 0.2719, 0.0109, 0.6715], ["O", 0.4095, 0.2577, 0.7924], ["O", 0.0251, 0.3083, 0.6377], ["O", 0.7568, 0.754, 0.9748], ["O", 0.7548, 0.6256, 0.8177], ["O", 0.7873, 0.3555, 0.5698], ["Ti", 0.0875, 0.9588, 0.7474], ["O", 0.9263, 0.1149, 0.5766], ["O", 0.5621, 0.3209, 0.9755], ["O", 0.6581, 0.1569, 0.7019], ["O", 0.6567, 0.0865, 0.553], ["O", 0.2402, 0.5607, 0.6268], ["O", 0.5001, 0.4975, 0.8624], ["Ti", 0.4147, 0.6392, 0.8998], ["O", 0.6498, 0.5752, 0.5879], ["O", 0.1459, 0.2775, 0.5514], ["O", 0.6033, 0.2796, 0.6181], ["O", 0.9647, 0.7685, 0.8638], ["Ti", 0.6172, 0.9227, 0.8535], ["Ti", 0.9048, 0.8252, 0.9185], ["O", 0.4541, 0.7473, 0.55], ["Ti", 0.0897, 0.6461, 0.8394], ["O", 0.4405, 0.0445, 0.6377], ["Ti", 0.7991, 0.5071, 0.6172], ["Ti", 0.9231, 0.5282, 0.7217], ["O", 0.0627, 0.8174, 0.7906], ["O", 0.3383, 0.9808, 0.9749], ["O", 0.3631, 0.1475, 0.71], ["O", 0.321, 0.2889, 0.6338], ["Ti", 0.008, 0.1228, 0.6402], ["O", 0.4015, 0.5829, 0.778], ["Ti", 0.7743, 0.982, 0.5846], ["Ti", 0.553, 0.5933, 0.8153], ["O", 0.2806, 0.7612, 0.466], ["Ti", 0.6346, 0.7237, 0.5525], ["O", 0.996, 0.962, 0.9474], ["Ti", 0.8582, 0.4618, 0.8203], ["Ti", 0.1357, 0.7177, 0.6378], ["O", 0.0744, 0.3699, 0.4647], ["Ti", 0.4179, 0.8936, 0.5906], ["O", 0.8234, 0.6869, 0.7309], ["O", 0.7995, 0.6468, 0.501], ["O", 0.6513, 0.0454, 0.977], ["O", 0.2664, 0.9179, 0.7276], ["O", 0.9404, 0.1856, 0.9757], ["O", 0.4366, 0.7765, 0.9436], ["O", 0.4226, 0.1409, 0.4655], ["O", 0.7898, 0.4359, 0.6819], ["O", 0.0867, 0.0885, 0.6964], ["Ti", 0.1876, 0.4129, 0.6576], ["O", 0.169, 0.0757, 0.7865], ["O", 0.3461, 0.0176, 0.5544], ["O", 0.4336, 0.2907, 0.5503], ["O", 0.9515, 0.5341, 0.5763], ["O", 0.0015, 0.4945, 0.8596], ["O", 0.2945, 0.8329, 0.6384], ["O", 0.7501, 0.3447, 0.8518], ["O", 0.6071, 0.4253, 0.78], ["Ti", 0.4004, 0.4125, 0.7514], ["O", 0.6393, 0.2708, 0.4865], ["O", 0.0742, 0.7738, 0.5839], ["O", 0.8522, 0.951, 0.4651], ["O", 0.2457, 0.6474, 0.8739], ["O", 0.8698, 0.3775, 0.7601], ["O", 0.6104, 0.5463, 0.467], ["O", 0.248, 0.4084, 0.7173], ["O", 0.5214, 0.3793, 0.7029], ["O", 0.1598, 0.5227, 0.976], ["Ti", 0.6968, 0.3245, 0.7293], ["O", 0.0155, 0.7094, 0.9517], ["O", 0.7021, 0.1809, 0.781], ["Ti", 0.8776, 0.7726, 0.7856], ["Ti", 0.9613, 0.6887, 0.5419], ["O", 0.5676, 0.104, 0.8603], ["O", 0.8291, 0.6843, 0.6414], ["O", 0.8825, 0.9392, 0.7429], ["Ti", 0.2942, 0.1957, 0.575], ["Ti", 0.956, 0.2812, 0.5498], ["O", 0.2493, 0.2515, 0.9764], ["O", 0.0515, 0.5534, 0.6805], ["O", 0.17, 0.0677, 0.6179]]}, "structure_after_r2scan": {"lattice_angstrom": [[8.708, 4.354, 0.0], [-4.354, 8.708, 0.0], [0.0, 0.0, 29.669]], "sites_fractional": [["Si", 0.0004, 0.9991, 0.4387], ["Si", 0.2884, 0.096, 0.4368], ["Si", 0.2124, 0.4052, 0.4357], ["Si", 0.4863, 0.4968, 0.4354], ["Si", 0.4154, 0.8052, 0.4371], ["Si", 0.7047, 0.9043, 0.4392], ["Si", 0.5701, 0.1995, 0.4414], ["Si", 0.9313, 0.3042, 0.4476], ["Si", 0.767, 0.5969, 0.4495], ["Si", 0.1338, 0.7087, 0.4414], ["C", 0.2485, 0.2497, 0.4013], ["C", 0.3515, 0.9504, 0.4017], ["C", 0.4513, 0.6521, 0.4011], ["C", 0.5428, 0.347, 0.402], ["C", 0.6483, 0.0557, 0.4054], ["C", 0.7515, 0.7465, 0.4065], ["C", 0.849, 0.4508, 0.4126], ["C", 0.9507, 0.1549, 0.4058], ["C", 0.0549, 0.8473, 0.4047], ["C", 0.1562, 0.5568, 0.4029], ["Si", 0.0981, 0.2011, 0.3665], ["Si", 0.2014, 0.8991, 0.3663], ["Si", 0.302, 0.6028, 0.3653], ["Si", 0.3979, 0.2982, 0.3652], ["Si", 0.5013, 0.002, 0.3666], ["Si", 0.6032, 0.6995, 0.3668], ["Si", 0.7001, 0.3984, 0.3694], ["Si", 0.7995, 0.1042, 0.3685], ["Si", 0.9018, 0.7963, 0.3686], ["Si", 0.9991, 0.5032, 0.3697], ["C", 0.15, 0.05, 0.3302], ["C", 0.45, 0.15, 0.3302], ["C", 0.35, 0.45, 0.3302], ["C", 0.65, 0.55, 0.3302], ["C", 0.55, 0.85, 0.3302], ["C", 0.85, 0.95, 0.3302], ["C", 0.75, 0.25, 0.3302], ["C", 0.05, 0.35, 0.3302], ["C", 0.95, 0.65, 0.3302], ["C", 0.25, 0.75, 0.3302], ["Si", 0.0, 0.0, 0.2935], ["Si", 0.3, 0.1, 0.2935], ["Si", 0.2, 0.4, 0.2935], ["Si", 0.5, 0.5, 0.2935], ["Si", 0.4, 0.8, 0.2935], ["Si", 0.7, 0.9, 0.2935], ["Si", 0.6, 0.2, 0.2935], ["Si", 0.9, 0.3, 0.2935], ["Si", 0.8, 0.6, 0.2935], ["Si", 0.1, 0.7, 0.2935], ["C", 0.25, 0.25, 0.2568], ["C", 0.35, 0.95, 0.2568], ["C", 0.45, 0.65, 0.2568], ["C", 0.55, 0.35, 0.2568], ["C", 0.65, 0.05, 0.2568], ["C", 0.75, 0.75, 0.2568], ["C", 0.85, 0.45, 0.2568], ["C", 0.95, 0.15, 0.2568], ["C", 0.05, 0.85, 0.2568], ["C", 0.15, 0.55, 0.2568], ["Si", 0.1, 0.2, 0.2201], ["Si", 0.2, 0.9, 0.2201], ["Si", 0.3, 0.6, 0.2201], ["Si", 0.4, 0.3, 0.2201], ["Si", 0.5, 1.0, 0.2201], ["Si", 0.6, 0.7, 0.2201], ["Si", 0.7, 0.4, 0.2201], ["Si", 0.8, 0.1, 0.2201], ["Si", 0.9, 0.8, 0.2201], ["Si", 1.0, 0.5, 0.2201], ["C", 0.15, 0.05, 0.1834], ["C", 0.45, 0.15, 0.1834], ["C", 0.35, 0.45, 0.1834], ["C", 0.65, 0.55, 0.1834], ["C", 0.55, 0.85, 0.1834], ["C", 0.85, 0.95, 0.1834], ["C", 0.75, 0.25, 0.1834], ["C", 0.05, 0.35, 0.1834], ["C", 0.95, 0.65, 0.1834], ["C", 0.25, 0.75, 0.1834], ["Si", 0.0, 0.0, 0.1468], ["Si", 0.3, 0.1, 0.1468], ["Si", 0.2, 0.4, 0.1468], ["Si", 0.5, 0.5, 0.1468], ["Si", 0.4, 0.8, 0.1468], ["Si", 0.7, 0.9, 0.1468], ["Si", 0.6, 0.2, 0.1468], ["Si", 0.9, 0.3, 0.1468], ["Si", 0.8, 0.6, 0.1468], ["Si", 0.1, 0.7, 0.1468], ["C", 0.25, 0.25, 0.1101], ["C", 0.35, 0.95, 0.1101], ["C", 0.45, 0.65, 0.1101], ["C", 0.55, 0.35, 0.1101], ["C", 0.65, 0.05, 0.1101], ["C", 0.75, 0.75, 0.1101], ["C", 0.85, 0.45, 0.1101], ["C", 0.95, 0.15, 0.1101], ["C", 0.05, 0.85, 0.1101], ["C", 0.15, 0.55, 0.1101], ["Si", 0.0975, 0.2002, 0.0742], ["Si", 0.1968, 0.8987, 0.0704], ["Si", 0.3031, 0.5994, 0.0709], ["Si", 0.4024, 0.2974, 0.0747], ["Si", 0.4993, 0.9969, 0.0735], ["Si", 0.5959, 0.6983, 0.0716], ["Si", 0.6982, 0.4004, 0.0736], ["Si", 0.8014, 0.1001, 0.074], ["Si", 0.9031, 0.8012, 0.0726], ["Si", 0.0008, 0.5004, 0.0748], ["C", 0.142, 0.0533, 0.0352], ["C", 0.4504, 0.1471, 0.0387], ["C", 0.3565, 0.4426, 0.0371], ["C", 0.6449, 0.5481, 0.0337], ["C", 0.5457, 0.8479, 0.0338], ["C", 0.8525, 0.9527, 0.0351], ["C", 0.7506, 0.25, 0.0389], ["C", 0.05, 0.3518, 0.0392], ["C", 0.9523, 0.6476, 0.0374], ["C", 0.2494, 0.749, 0.0291], ["Si", 0.987, 0.0333, 0.9961], ["Si", 0.2963, 0.1099, 0.0033], ["Si", 0.205, 0.3873, 0.0041], ["Si", 0.5044, 0.4643, 0.9965], ["Si", 0.395, 0.8276, 0.9915], ["Si", 0.7, 0.8999, 0.0015], ["Si", 0.6057, 0.1851, 0.0038], ["Si", 0.8959, 0.3158, 0.004], ["Si", 0.802, 0.6003, 0.0023], ["Si", 0.1005, 0.6641, 0.9965], ["O", 0.146, 0.0484, 0.4641], ["Ti", 0.707, 0.9678, 0.7437], ["Ti", 0.3817, 0.047, 0.7621], ["O", 0.6976, 0.8449, 0.6995], ["Ti", 0.625, 0.2278, 0.8216], ["O", 0.5587, 0.8524, 0.4645], ["O", 0.0825, 0.8042, 0.6833], ["O", 0.6243, 0.8536, 0.5952], ["O", 0.8479, 0.8116, 0.5599], ["O", 0.7623, 0.87, 0.8042], ["O", 0.8491, 0.457, 0.9762], ["O", 0.5279, 0.7368, 0.8499], ["O", 0.3495, 0.451, 0.4638], ["O", 0.5369, 0.9475, 0.7755], ["O", 0.7421, 0.8769, 0.896], ["Ti", 0.5341, 0.1704, 0.6555], ["O", 0.022, 0.5606, 0.787], ["Ti", 0.6587, 0.2256, 0.5452], ["O", 0.8982, 0.2549, 0.5002], ["O", 0.8836, 0.962, 0.6438], ["O", 0.4493, 0.5271, 0.9501], ["Ti", 0.8824, 0.8028, 0.6799], ["O", 0.0495, 0.6685, 0.4862], ["Ti", 0.2856, 0.9657, 0.6689], ["O", 0.4406, 0.2273, 0.7858], ["O", 0.0542, 0.2909, 0.6341], ["O", 0.762, 0.7521, 0.9738], ["O", 0.7745, 0.5955, 0.8159], ["O", 0.7927, 0.331, 0.5801], ["Ti", 0.1166, 0.9346, 0.7479], ["O", 0.9391, 0.11, 0.5784], ["O", 0.5635, 0.319, 0.9751], ["O", 0.6928, 0.1225, 0.7003], ["O", 0.7017, 0.0493, 0.5349], ["O", 0.2578, 0.529, 0.6234], ["O", 0.5152, 0.4832, 0.862], ["Ti", 0.4314, 0.6321, 0.8993], ["O", 0.6894, 0.5688, 0.5964], ["O", 0.1741, 0.2397, 0.551], ["O", 0.6604, 0.1388, 0.6133], ["O", 0.9699, 0.7512, 0.8626], ["Ti", 0.6323, 0.9014, 0.8487], ["Ti", 0.9112, 0.818, 0.9184], ["O", 0.4829, 0.7062, 0.5479], ["Ti", 0.0998, 0.624, 0.8447], ["O", 0.4356, 0.0174, 0.6281], ["Ti", 0.8366, 0.4781, 0.6186], ["Ti", 0.9597, 0.5, 0.7247], ["O", 0.0858, 0.7968, 0.7915], ["O", 0.3382, 0.9779, 0.9739], ["O", 0.408, 0.0933, 0.7035], ["O", 0.3605, 0.2609, 0.6313], ["Ti", 0.03, 0.0998, 0.6392], ["O", 0.4301, 0.5522, 0.7738], ["Ti", 0.7811, 0.9798, 0.5852], ["Ti", 0.5721, 0.57, 0.8142], ["O", 0.2789, 0.7598, 0.4649], ["Ti", 0.6649, 0.702, 0.5549], ["O", 0.9946, 0.9587, 0.9469], ["Ti", 0.8794, 0.4344, 0.8219], ["Ti", 0.1446, 0.6776, 0.6377], ["O", 0.0801, 0.3675, 0.4654], ["Ti", 0.4283, 0.8508, 0.5864], ["O", 0.8628, 0.6603, 0.73], ["O", 0.8003, 0.6394, 0.503], ["O", 0.6528, 0.0442, 0.976], ["O", 0.2926, 0.8859, 0.7283], ["O", 0.9411, 0.1833, 0.975], ["O", 0.4418, 0.7752, 0.9418], ["O", 0.4252, 0.143, 0.464], ["O", 0.8256, 0.4104, 0.6818], ["O", 0.1165, 0.0648, 0.6952], ["Ti", 0.222, 0.3782, 0.655], ["O", 0.202, 0.0541, 0.7844], ["O", 0.3583, 0.9741, 0.5487], ["O", 0.4764, 0.2378, 0.5538], ["O", 0.976, 0.4925, 0.568], ["O", 0.0129, 0.4719, 0.8644], ["O", 0.3137, 0.7948, 0.6368], ["O", 0.7649, 0.3184, 0.8508], ["O", 0.6341, 0.3966, 0.7761], ["Ti", 0.4382, 0.3821, 0.7468], ["O", 0.6521, 0.2622, 0.4833], ["O", 0.1084, 0.735, 0.5802], ["O", 0.8545, 0.9489, 0.4635], ["O", 0.262, 0.6331, 0.8746], ["O", 0.8979, 0.351, 0.7614], ["O", 0.6144, 0.5426, 0.4656], ["O", 0.2865, 0.3631, 0.7136], ["O", 0.5584, 0.3374, 0.6968], ["O", 0.1629, 0.5208, 0.9756], ["Ti", 0.7274, 0.2933, 0.7279], ["O", 0.0248, 0.706, 0.95], ["O", 0.7312, 0.1514, 0.7791], ["Ti", 0.9039, 0.7482, 0.7867], ["Ti", 0.9783, 0.6705, 0.5422], ["O", 0.5776, 0.0792, 0.8557], ["O", 0.9127, 0.6539, 0.6395], ["O", 0.9113, 0.9133, 0.7406], ["Ti", 0.3249, 0.148, 0.575], ["Ti", 0.9899, 0.2808, 0.5536], ["O", 0.2506, 0.2493, 0.9759], ["O", 0.097, 0.5206, 0.6863], ["O", 0.1833, 0.0342, 0.6155]]}, "definitions": "The barrier for holes is the channel's valence edge less the insulator's, and that for electrons is the insulator's conduction edge less the channel's. By our own rule, the glass's valence edge passes over one filled level for every 20 anions, which in oxides usually puts it 0.2 to 0.7 eV under the highest, and with nitrogen can put it further. Its conduction edge passes over up to as many empty levels that are spread over fewer than ten atoms.", "run_times": ["r²SCAN and HSE06 on the channel's crystal in our DFT code (8 atoms): 9 s on 16 vCPUs (AMD EPYC).", "melt, quench and vibrations of the glass with PET-MAD, 6 runs (105 atoms): 1,273 to 3,228 s each on 4 vCPUs (AMD EPYC, Intel Xeon).", "r²SCAN relaxation of the glass in our DFT code, 6 runs (105 atoms): 143 to 1,404 s each on 16 vCPUs (AMD EPYC, Intel Xeon).", "levels of the glass in our DFT code, once with HSE06 and twice with dielectric-dependent PBE0, 6 runs (105 atoms): 282 to 732 s each on 16 vCPUs (AMD EPYC).", "melt and quench of the insulator on the channel with PET-MAD, 10 runs (234 atoms): 1,028 to 2,105 s each on 16 vCPUs (AMD EPYC, Intel Xeon).", "r²SCAN relaxation of the stack in our DFT code, 10 runs (234 atoms): 140 to 451 s each on 16 vCPUs (Intel Xeon)."]}